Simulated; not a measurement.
{"formula": "Na2LiBiCl6", "space_group": "R3", "property": "orbital make-up of the electronic states", "method": {"name": "r²SCAN+rVV10, with Löwdin's projections of the states", "program": "our DFT code", "known_error": "In our tests on 61 crystals, our DFT code and VASP agreed within 0.05 eV on a centre and 1 point on a share nine times in ten, but another choice of orbitals often changes a share by 10 to 60% of itself, and typically moves a centre by 0.1 eV, or by 0.3 for an early metal's d and 0.7 for a metal's p."}, "notes": ["Our DFT code projects the states on free atoms' orbitals, made orthogonal by Löwdin's method, and our own script averages over energy, so counts and shares are approximate.", "A shell's centre is the mean energy of the middle 80% of its filled states, over all its element's atoms, and its marks are the means around their 10% and 90% points. Its count includes its share of the bonds, so a formally empty shell has one too.", "Energies are from the valence-band top, and states are counted down to −17 eV. A shell may have gaps between its marks, so its centre is a mean and needn't be a level. Weight in a distant band can pull a mark far out, and the centre too.", "The shares of the highest filled and the lowest empty state are means over any states that are degenerate with them. Those within 0.3 eV can differ, since a flatter band nearby can outweigh that state.", "The rest of the states lies in shells that aren't named, such as most elements' outer s, or in no orbital, as between the atoms. Most metals' empty p shells aren't projected on, so their neighbours' counts and shares take in part of that weight.", "These states are calculated without spin–orbit coupling, which would split Bi 6p.", "The remaining notes are on the crystal's structure and ground state.", "Without spin–orbit coupling, the gap in r²SCAN+rVV10 of a compound of Pb, Bi or Po can be far wider than the real one, as it is in PbTe and Bi₂Te₃.", "With spin–orbit coupling a gap in r²SCAN+rVV10 is usually too narrow, so it needn't be nearer the real one than the gap without."], "values": {"filled_shells": {"Bi 6s": {"electrons_per_atom": 2.0, "centre_eV": -8.65, "lower_mark_eV": -12.6, "upper_mark_eV": -1.1}, "Bi 6p": {"electrons_per_atom": 1.8, "centre_eV": null, "lower_mark_eV": null, "upper_mark_eV": -2.5}, "Cl 3p": {"electrons_per_atom": 5.6, "centre_eV": -1.52, "lower_mark_eV": -3.0, "upper_mark_eV": -0.7}}, "shares_within_0.3_eV_of_the_valence_band_top_percent": {"Cl 3p": 85, "Bi 6s": 13, "the rest": 1}, "shares_within_0.3_eV_of_the_conduction_band_bottom_percent": {"Bi 6p": 63, "Cl 3p": 23, "the rest": 14}, "shares_of_the_highest_filled_state_percent": {"Cl 3p": 85, "Bi 6s": 14, "the rest": 1}, "shares_of_the_lowest_empty_state_percent": {"Bi 6p": 60, "Cl 3p": 21, "the rest": 19}}, "structure": {"cell": {"a": 6.827, "c": 18.246}, "sites": [["Na", "3a", 0, 0, 0], ["Na", "3a", 0, 0, 0.498], ["Li", "3a", 0, 0, 0.2048], ["Bi", "3a", 0, 0, 0.6971], ["Cl", "9b", 0.0331, 0.691, 0.2692], ["Cl", "9b", 0.0438, 0.3576, 0.7734]], "relaxed_in": "r²SCAN+rVV10", "starting_structure": "a calculated one from the Alexandria database"}, "ground_state": {"method": "r²SCAN+rVV10", "program": "our DFT code", "energy_above_hull_meV_per_atom": 14, "magnetic_order": "none"}, "notes_on_the_results": {"notes": ["Part of Bi 6p lies far down, among the s bands, which pull its lower mark down to −13.8 eV, and can pull its centre too, which comes out at −4.44 eV, so neither is given as a value."]}, "run_times": {"this_property": ["Our DFT code, r²SCAN+rVV10 single point with density of states (10 atoms, 5×5×5 k-mesh, 10×10×10 k-mesh for the density of states): 36 s on 16 vCPUs (Intel Xeon)."]}}